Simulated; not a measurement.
{"material": "ScNi₂Ga on Ge(001)", "family": "metallic compounds on silicon and germanium", "design": {"semiconductor": "Ge", "face": "(001)", "contact": "ScNi2Ga"}, "name": "ScNi₂Ga on Ge(001)", "semiconductor": "Ge", "semiconductor_face": "(001)", "contact": "ScNi2Ga", "contact_structure": "relaxed from COD 1523490", "contact_space_group": "Fm-3m", "spin": "none, so any magnetic order is left out", "terminating_element": null, "segregated_element": null, "method": "Periodic cells of alternating semiconductor and contact, each with two interfaces and its own orientation of the contact, which takes the strain. The learned potential PET-MAD chose each cell's endings and arrangement. Our DFT code then relaxed all but the semiconductor's middle in r²SCAN (PAW, 480 eV). A barrier joins r²SCAN's Fermi level to the bulk's HSE06 band edges through the electrostatic potential in that middle, with spin–orbit coupling in the valence edge. It and the interface energy are means of the cell's two interfaces. The interface energy is against the bulk semiconductor and the strained contact, whose strain energy is the learned potential's, at the chemical potentials given, which are in the middle of any range that is left free, and against the pure element for any added atoms. That with no reservoir has each cell at the potentials that favour it least, of those that the two crystals allow. A relaxation has settled once its forces are under 0.12 eV/Å and the next step promises under 0.03 eV, or once they are under 0.35 eV/Å and two steps have gained under 0.03 eV.", "check_against_measurements": {"summary": "This method failed its comparison with measurements on such contacts. Against published barriers of 12 compound contacts on Si and Ge, half of them sputtered nitrides and most with one reading, it was 0.30 eV off (root mean square). The difference between two contacts was 0.36 eV off, which is worse than the 0.26 eV of predicting none, and had the right sign in only 7 of 18 pairs that differ by 0.2 eV or more. Three of the nitrides, including the worst miss, had an amorphous layer at the interface, which the calculation lacks, but it fails without them too. SiGe and interface energies are unchecked. So these values are this method's, and aren't known to be a real contact's.", "properties": {}}, "known_limit": "In the comparison with measurements, six of the seven contacts on Ge whose electron barriers were calculated under 0.35 eV measure 0.49 to 0.60 eV. So a low calculated electron barrier on Ge, or a high one for holes, is probably not a real contact's.", "notes": ["every interface is clean and at 0 K; the search lets the outer 3 to 4 Å of each crystal mix, which for a reactive metal can take up most or all of the contact, as that may be only 11 Å thick", "the search is short and can miss the lowest arrangement, and the barriers have no image lowering or band bending", "the k-mesh is shifted to leave out the zone's centre, so states at a band's very edge aren't sampled; a negative barrier means that the Fermi level lies in the band, and its size is rough", "VASP supplied the band edges' small steps from the k-mesh to the true extrema, and the spin–orbit shift"], "caution": "Some of these results are doubtful; see the notes after them.", "electron_barrier_eV": 0.31, "hole_barrier_eV": 0.34, "hse06_band_gap_eV": 0.65, "interface_energy_J_per_m2": 0.14, "interface_energy_with_no_reservoir_J_per_m2": 0.82, "values_are": "means over the cells", "cells_without_a_result": 0, "barrier_standard_error_eV": 0.08, "barrier_standard_error_is": "from these cells' scatter", "chemical_potentials_against_the_elements_eV": {"Ge": 0.0, "Sc": -0.76, "Ni": -0.38, "Ga": -0.76}, "cells": [{"contact_face": "(100)", "contact_strains_percent": [-5.2, -5.2], "area_angstrom2": 64.4, "formula": "Ga16Ge71Ni32Sc22", "electron_barrier_eV": 0.31, "hole_barrier_eV": 0.35, "interface_energy_J_per_m2": -0.18, "rough_electron_barriers_at_the_semiconductors_upper_and_lower_faces_from_the_field_in_its_middle_eV": [0.18, 0.44], "k_mesh": [4, 4, 1], "largest_force_eV_per_angstrom": 0.054, "relaxation_settled": true, "thickest_mixed_layer_angstrom": 2.9, "contact_atoms": 70, "contact_atoms_over_3.6_angstrom_from_the_semiconductors": 39, "structure_from_the_learned_potential": {"lattice_angstrom": [[8.027, 0.0, 0.0], [0.0, 8.027, 0.0], [2.037, 1.99, 39.865]], "species": ["Sc", "Sc", "Ga", "Sc", "Ga", "Ga", "Sc", "Ga", "Ni", "Ni", "Ni", "Ni", "Ni", "Ni", "Ni", "Ni", "Ga", "Ge", "Ga", "Ge", "Sc", "Sc", "Sc", "Sc", "Ge", "Ge", "Sc", "Ge", "Ge", "Ge", "Ge", "Ge", "Ge", "Ge", "Ge", "Ge", "Ge", "Ge", "Ge", "Ge", "Ge", "Ge", "Ge", "Ge", "Ge", "Ge", "Ge", "Ge", "Ge", "Ge", "Ge", "Ge", "Ge", "Ge", "Ge", "Ge", "Ge", "Ge", "Ge", "Ge", "Ge", "Ge", "Ge", "Ge", "Ge", "Ge", "Ge", "Ge", "Ge", "Ge", "Ge", "Ge", "Ge", "Ge", "Ge", "Ge", "Ge", "Ge", "Ge", "Ge", "Ge", "Ge", "Ge", "Ge", "Ge", "Ge", "Ge", "Sc", "Ge", "Ge", "Ge", "Ge", "Ge", "Sc", "Sc", "Sc", "Sc", "Ga", "Ge", "Ge", "Ga", "Ni", "Ni", "Ni", "Ni", "Ni", "Ni", "Ni", "Ni", "Ga", "Ga", "Ga", "Ga", "Sc", "Sc", "Sc", "Sc", "Ni", "Ni", "Ni", "Ni", "Ni", "Ni", "Ni", "Ni", "Ga", "Ga", "Ga", "Ga", "Sc", "Sc", "Sc", "Sc", "Ni", "Ni", "Ni", "Ni", "Ni", "Ni", "Ni", "Ni"], "cartesian_positions_angstrom": [[6.03, 4.026, -17.896], [6.03, 8.04, -17.872], [0.011, 2.014, -17.806], [2.017, 4.026, -17.837], [4.02, 6.036, -17.806], [4.02, 2.015, -17.806], [2.017, 8.039, -17.836], [0.012, 6.036, -17.807], [4.03, 4.026, -16.243], [8.029, 4.025, -16.246], [6.03, 6.021, -16.197], [0.022, 8.039, -16.196], [6.028, 2.032, -16.195], [4.01, 8.039, -16.195], [2.017, 6.022, -16.15], [2.014, 2.031, -16.152], [6.028, 8.039, -14.914], [6.028, 4.027, -14.882], [2.015, 4.026, -14.784], [2.015, 8.038, -14.784], [8.003, 6.044, -14.331], [8.004, 2.009, -14.332], [4.054, 2.008, -14.332], [4.056, 6.044, -14.331], [3.266, 4.024, -12.393], [0.758, 4.022, -12.391], [2.015, 8.038, -12.028], [8.048, 6.208, -11.456], [8.044, 1.836, -11.453], [4.012, 1.84, -11.456], [4.012, 6.209, -11.456], [6.029, 6.033, -10.04], [6.027, 2.007, -10.037], [2.017, 1.982, -9.901], [2.018, 6.063, -9.901], [6.027, 4.021, -8.602], [6.027, 8.032, -8.581], [2.011, 4.022, -8.522], [2.014, 8.035, -8.435], [4.041, 4.018, -7.125], [8.008, 4.018, -7.123], [4.055, 8.031, -7.096], [7.996, 8.03, -7.095], [4.023, 6.021, -5.682], [4.023, 2.013, -5.683], [-0.007, 6.022, -5.682], [-0.007, 2.012, -5.682], [6.02, 2.007, -4.257], [6.02, 6.02, -4.257], [2.007, 2.007, -4.257], [2.007, 6.02, -4.257], [6.02, 4.013, -2.838], [6.02, 8.027, -2.838], [2.007, 4.013, -2.838], [2.007, 8.027, -2.838], [0.0, 0.0, -1.419], [0.0, 4.013, -1.419], [4.013, 0.0, -1.419], [4.013, 4.013, -1.419], [0.0, 2.007, 0.0], [0.0, 6.02, 0.0], [4.013, 2.007, 0.0], [4.013, 6.02, 0.0], [2.007, 6.02, 1.419], [2.007, 2.007, 1.419], [6.02, 6.02, 1.419], [6.02, 2.007, 1.419], [2.007, 8.027, 2.838], [2.007, 4.013, 2.838], [6.02, 8.027, 2.838], [6.02, 4.013, 2.838], [4.013, 4.013, 4.257], [4.013, 0.0, 4.257], [8.027, 4.013, 4.257], [8.027, 0.0, 4.257], [3.992, 6.02, 5.675], [3.983, 2.006, 5.745], [8.051, 6.019, 5.631], [8.028, 2.007, 5.72], [6.056, 6.015, 6.992], [1.969, 6.016, 7.097], [6.013, 1.999, 7.174], [1.98, 2.002, 7.24], [5.996, 7.913, 8.549], [5.99, 4.112, 8.547], [1.975, 7.953, 8.645], [1.973, 4.076, 8.644], [7.775, 1.993, 9.714], [4.023, 7.333, 9.971], [4.021, 4.698, 9.972], [7.982, 4.786, 10.021], [-0.04, 7.231, 10.028], [4.418, 2.0, 10.354], [2.03, 3.903, 11.947], [2.031, 0.096, 11.952], [6.062, 3.895, 12.014], [6.061, 0.102, 12.014], [4.049, 6.01, 12.471], [0.042, 1.999, 12.547], [0.041, 6.012, 12.598], [4.051, 1.999, 12.779], [2.06, 6.012, 13.808], [6.045, 6.014, 13.826], [0.051, 0.012, 13.937], [2.006, 2.002, 13.947], [0.052, 3.987, 13.939], [4.041, 7.973, 13.953], [4.041, 4.051, 13.956], [6.111, 2.001, 14.007], [2.045, 8.004, 15.524], [6.061, 8.002, 15.522], [6.061, 4.025, 15.522], [2.045, 4.023, 15.527], [4.05, 6.015, 15.573], [0.045, 6.015, 15.574], [4.049, 2.0, 15.603], [0.051, 2.001, 15.62], [6.064, 6.015, 17.163], [6.061, 2.002, 17.149], [2.044, 6.016, 17.175], [2.051, 2.001, 17.164], [4.052, 8.008, 17.151], [4.052, 4.021, 17.148], [0.044, 8.004, 17.159], [0.043, 4.026, 17.158], [0.039, 6.015, 18.803], [0.039, 2.002, 18.79], [4.054, 6.015, 18.799], [4.055, 2.002, 18.785], [2.049, 4.007, 18.8], [2.048, 8.024, 18.8], [6.06, 4.007, 18.794], [6.06, 8.024, 18.794], [4.056, 4.005, 20.43], [4.056, 8.027, 20.43], [0.039, 4.002, 20.426], [0.039, 8.03, 20.427], [2.062, 6.016, 20.434], [2.059, 2.003, 20.436], [6.044, 6.016, 20.433], [6.047, 2.003, 20.433]]}, "structure_relaxed_in_r2scan": {"lattice_angstrom": [[8.027, 0.0, 0.0], [0.0, 8.027, 0.0], [2.045, 1.99, 39.933]], "species": ["Sc", "Sc", "Ga", "Sc", "Ga", "Ga", "Sc", "Ga", "Ni", "Ni", "Ni", "Ni", "Ni", "Ni", "Ni", "Ni", "Ga", "Ge", "Ga", "Ge", "Sc", "Sc", "Sc", "Sc", "Ge", "Ge", "Sc", "Ge", "Ge", "Ge", "Ge", "Ge", "Ge", "Ge", "Ge", "Ge", "Ge", "Ge", "Ge", "Ge", "Ge", "Ge", "Ge", "Ge", "Ge", "Ge", "Ge", "Ge", "Ge", "Ge", "Ge", "Ge", "Ge", "Ge", "Ge", "Ge", "Ge", "Ge", "Ge", "Ge", "Ge", "Ge", "Ge", "Ge", "Ge", "Ge", "Ge", "Ge", "Ge", "Ge", "Ge", "Ge", "Ge", "Ge", "Ge", "Ge", "Ge", "Ge", "Ge", "Ge", "Ge", "Ge", "Ge", "Ge", "Ge", "Ge", "Ge", "Sc", "Ge", "Ge", "Ge", "Ge", "Ge", "Sc", "Sc", "Sc", "Sc", "Ga", "Ge", "Ge", "Ga", "Ni", "Ni", "Ni", "Ni", "Ni", "Ni", "Ni", "Ni", "Ga", "Ga", "Ga", "Ga", "Sc", "Sc", "Sc", "Sc", "Ni", "Ni", "Ni", "Ni", "Ni", "Ni", "Ni", "Ni", "Ga", "Ga", "Ga", "Ga", "Sc", "Sc", "Sc", "Sc", "Ni", "Ni", "Ni", "Ni", "Ni", "Ni", "Ni", "Ni"], "cartesian_positions_angstrom": [[6.027, 4.024, -17.914], [6.025, 8.036, -17.867], [0.02, 2.006, -17.822], [2.017, 4.024, -17.85], [4.011, 6.039, -17.822], [4.011, 2.007, -17.822], [2.018, 8.036, -17.84], [0.02, 6.04, -17.823], [4.054, 4.024, -16.294], [8.002, 4.024, -16.299], [6.028, 6.024, -16.233], [0.015, 8.036, -16.184], [6.028, 2.023, -16.234], [4.011, 8.036, -16.173], [2.015, 6.017, -16.147], [2.015, 2.029, -16.148], [6.028, 8.037, -14.87], [6.03, 4.023, -14.866], [2.013, 4.023, -14.834], [2.013, 8.036, -14.775], [7.988, 6.015, -14.34], [7.988, 2.03, -14.341], [4.068, 2.035, -14.341], [4.068, 6.01, -14.34], [3.266, 4.02, -12.396], [0.757, 4.02, -12.397], [2.01, 8.033, -12.046], [8.041, 6.215, -11.455], [8.041, 1.824, -11.456], [4.007, 1.823, -11.457], [4.007, 6.216, -11.456], [6.023, 6.028, -10.031], [6.023, 2.007, -10.031], [2.011, 1.991, -9.905], [2.011, 6.046, -9.905], [6.023, 4.017, -8.601], [6.023, 8.03, -8.58], [2.008, 4.018, -8.521], [2.008, 8.031, -8.446], [4.037, 4.016, -7.131], [8.007, 4.016, -7.129], [4.048, 8.029, -7.101], [7.996, 8.029, -7.098], [4.023, 6.018, -5.687], [4.023, 2.013, -5.687], [-0.009, 6.018, -5.686], [-0.009, 2.013, -5.686], [6.02, 2.007, -4.257], [6.02, 6.02, -4.257], [2.007, 2.007, -4.257], [2.007, 6.02, -4.257], [6.02, 4.013, -2.838], [6.02, 8.027, -2.838], [2.007, 4.013, -2.838], [2.007, 8.027, -2.838], [0.0, 0.0, -1.419], [0.0, 4.013, -1.419], [4.013, 0.0, -1.419], [4.013, 4.013, -1.419], [0.0, 2.007, 0.0], [0.0, 6.02, 0.0], [4.013, 2.007, 0.0], [4.013, 6.02, 0.0], [2.007, 6.02, 1.419], [2.007, 2.007, 1.419], [6.02, 6.02, 1.419], [6.02, 2.007, 1.419], [2.007, 8.027, 2.838], [2.007, 4.013, 2.838], [6.02, 8.027, 2.838], [6.02, 4.013, 2.838], [4.013, 4.013, 4.257], [4.013, 0.0, 4.257], [8.027, 4.013, 4.257], [8.027, 0.0, 4.257], [3.961, 6.02, 5.676], [3.977, 2.006, 5.707], [8.062, 6.02, 5.633], [8.039, 2.006, 5.69], [6.042, 6.02, 6.95], [1.957, 6.023, 7.137], [6.016, 2.003, 7.107], [1.979, 2.004, 7.204], [5.982, 7.923, 8.486], [5.981, 4.11, 8.478], [1.939, 7.988, 8.668], [1.942, 4.051, 8.657], [7.718, 1.996, 9.726], [4.026, 7.366, 9.954], [4.027, 4.656, 9.95], [7.933, 4.793, 10.056], [-0.095, 7.221, 10.069], [4.475, 2.0, 10.409], [2.036, 3.925, 11.977], [2.038, 0.077, 11.975], [6.091, 3.908, 12.086], [6.088, 0.093, 12.088], [4.058, 6.014, 12.587], [0.068, 1.999, 12.546], [0.053, 6.015, 12.661], [4.068, 2.001, 12.824], [2.071, 6.014, 13.898], [6.049, 6.013, 13.916], [0.082, 0.012, 14.001], [2.027, 2.001, 13.998], [0.081, 3.989, 13.998], [4.041, 7.989, 14.034], [4.041, 4.039, 14.033], [6.13, 2.001, 14.081], [2.055, 8.007, 15.583], [6.072, 8.007, 15.576], [6.072, 4.02, 15.577], [2.055, 4.021, 15.582], [4.057, 6.014, 15.634], [0.054, 6.014, 15.612], [4.057, 2.001, 15.653], [0.066, 2.001, 15.669], [6.079, 6.014, 17.226], [6.067, 2.001, 17.215], [2.046, 6.014, 17.247], [2.064, 2.001, 17.243], [4.058, 8.014, 17.19], [4.058, 4.014, 17.19], [0.054, 8.002, 17.197], [0.054, 4.026, 17.198], [0.047, 6.014, 18.859], [0.047, 2.001, 18.846], [4.062, 6.014, 18.85], [4.064, 2.001, 18.84], [2.056, 4.008, 18.858], [2.056, 8.02, 18.857], [6.066, 4.009, 18.843], [6.067, 8.018, 18.843], [4.066, 4.004, 20.489], [4.066, 8.024, 20.488], [0.043, 3.991, 20.484], [0.042, 8.036, 20.483], [2.069, 6.014, 20.489], [2.061, 2.0, 20.483], [6.051, 6.014, 20.481], [6.059, 2.0, 20.47]]}}, {"contact_face": "(110)", "contact_strains_percent": [0.5, -5.2], "area_angstrom2": 96.6, "formula": "Ga28Ge96Ni56Sc31", "electron_barrier_eV": 0.17, "hole_barrier_eV": 0.48, "interface_energy_J_per_m2": 0.18, "depth_of_the_deepest_atom_whose_bonding_differs_from_the_bulks_angstrom": 4.3, "k_mesh": [4, 2, 1], "largest_force_eV_per_angstrom": 0.052, "relaxation_settled": true, "thickest_mixed_layer_angstrom": 0.7, "contact_atoms": 115, "contact_atoms_over_3.6_angstrom_from_the_semiconductors": 80, "structure_from_the_learned_potential": {"lattice_angstrom": [[8.027, 0.0, 0.0], [0.0, 12.04, 0.0], [0.04, 0.147, 39.032]], "species": ["Ga", "Ga", "Ga", "Ga", "Ni", "Ni", "Ni", "Sc", "Sc", "Sc", "Sc", "Ni", "Ni", "Ni", "Ni", "Ni", "Ga", "Ga", "Ga", "Ga", "Sc", "Ni", "Ni", "Ni", "Ni", "Sc", "Ni", "Ni", "Ni", "Ni", "Sc", "Sc", "Ge", "Ge", "Ge", "Ge", "Ge", "Ge", "Sc", "Sc", "Ge", "Ge", "Ge", "Ge", "Ge", "Ge", "Ge", "Ge", "Ge", "Ge", "Ge", "Ge", "Ge", "Ge", "Ge", "Ge", "Ge", "Ge", "Ge", "Ge", "Ge", "Ge", "Ge", "Ge", "Ge", "Ge", "Ge", "Ge", "Ge", "Ge", "Ge", "Ge", "Ge", "Ge", "Ge", "Ge", "Ge", "Ge", "Ge", "Ge", "Ge", "Ge", "Ge", "Ge", "Ge", "Ge", "Ge", "Ge", "Ge", "Ge", "Ge", "Ge", "Ge", "Ge", "Ge", "Ge", "Ge", "Ge", "Ge", "Ge", "Ge", "Ge", "Ge", "Ge", "Ge", "Ge", "Ge", "Ge", "Ge", "Ge", "Ge", "Ge", "Ge", "Ge", "Ge", "Ge", "Ge", "Ge", "Ge", "Ge", "Ge", "Ge", "Ge", "Ge", "Sc", "Ge", "Ge", "Ge", "Ge", "Ge", "Ge", "Sc", "Sc", "Ni", "Ni", "Ni", "Ni", "Sc", "Sc", "Ga", "Ni", "Ni", "Ni", "Ni", "Ga", "Ga", "Ga", "Ni", "Ni", "Ni", "Ni", "Ni", "Sc", "Sc", "Ni", "Sc", "Sc", "Ni", "Ni", "Ga", "Ga", "Ga", "Ga", "Ni", "Ni", "Ni", "Ni", "Sc", "Sc", "Sc", "Sc", "Ni", "Ni", "Ni", "Ni", "Ga", "Ga", "Ga", "Ga", "Ni", "Ni", "Ni", "Ni", "Sc", "Sc", "Sc", "Sc", "Ni", "Ni", "Ni", "Ni", "Ga", "Ga", "Ga", "Ga", "Ni", "Ni", "Ni", "Ni", "Sc", "Sc", "Sc", "Sc", "Ni", "Ni", "Ni", "Ni", "Ga", "Ga", "Ga", "Ga"], "cartesian_positions_angstrom": [[7.98, 12.041, -16.042], [3.97, 12.043, -16.035], [3.966, 6.024, -16.165], [7.988, 6.025, -16.142], [1.962, 4.67, -16.229], [1.958, 7.536, -16.168], [1.965, 10.453, -16.023], [3.845, 2.967, -15.975], [0.084, 2.958, -15.973], [7.825, 9.101, -15.97], [4.126, 9.091, -15.971], [5.984, 4.526, -16.063], [5.974, 1.58, -15.999], [5.979, 7.357, -16.129], [5.975, 11.449, -14.881], [1.96, 0.578, -14.895], [1.965, 9.016, -14.099], [1.968, 2.82, -13.965], [5.964, 2.981, -13.984], [5.965, 9.208, -13.866], [2.0, 5.942, -13.959], [0.111, 10.74, -13.822], [3.816, 10.73, -13.814], [4.132, 1.291, -13.823], [7.812, 1.288, -13.833], [5.934, 6.09, -13.85], [7.977, 8.108, -13.125], [3.955, 8.098, -13.078], [7.995, 3.93, -13.135], [3.94, 3.945, -13.087], [5.981, 12.013, -12.432], [1.972, 0.039, -12.477], [7.962, 6.014, -11.998], [3.998, 6.016, -11.876], [7.972, 9.972, -11.592], [3.992, 9.971, -11.576], [7.925, 2.084, -11.606], [4.039, 2.086, -11.589], [1.938, 7.917, -11.44], [1.937, 4.126, -11.404], [6.032, 6.015, -10.334], [5.993, 10.051, -10.056], [5.993, 2.013, -10.032], [1.98, 1.84, -10.009], [1.981, 10.176, -9.975], [2.103, 6.03, -9.634], [6.031, 7.971, -8.729], [6.028, 4.083, -8.706], [6.011, 12.046, -8.59], [2.033, 8.146, -8.413], [2.031, 3.896, -8.426], [1.996, 12.042, -8.41], [4.116, 8.043, -7.131], [7.957, 8.031, -7.145], [4.107, 4.006, -7.126], [7.962, 4.016, -7.142], [4.065, 12.044, -7.083], [7.959, 12.043, -7.081], [4.034, 2.016, -5.674], [4.022, 6.024, -5.698], [4.034, 10.03, -5.675], [-0.018, 2.023, -5.68], [-0.006, 6.023, -5.699], [-0.018, 10.022, -5.681], [6.02, 10.033, -4.257], [6.02, 2.007, -4.257], [6.02, 6.02, -4.257], [2.007, 10.033, -4.257], [2.007, 2.007, -4.257], [2.007, 6.02, -4.257], [6.02, 12.04, -2.838], [6.02, 4.013, -2.838], [6.02, 8.027, -2.838], [2.007, 12.04, -2.838], [2.007, 4.013, -2.838], [2.007, 8.027, -2.838], [0.0, 8.027, -1.419], [0.0, 0.0, -1.419], [0.0, 4.013, -1.419], [4.013, 8.027, -1.419], [4.013, 0.0, -1.419], [4.013, 4.013, -1.419], [0.0, 10.033, 0.0], [0.0, 2.007, 0.0], [0.0, 6.02, 0.0], [4.013, 10.033, 0.0], [4.013, 2.007, 0.0], [4.013, 6.02, 0.0], [2.007, 6.02, 1.419], [2.007, 10.033, 1.419], [2.007, 2.007, 1.419], [6.02, 6.02, 1.419], [6.02, 10.033, 1.419], [6.02, 2.007, 1.419], [2.007, 8.027, 2.838], [2.007, 12.04, 2.838], [2.007, 4.013, 2.838], [6.02, 8.027, 2.838], [6.02, 12.04, 2.838], [6.02, 4.013, 2.838], [4.013, 4.013, 4.257], [4.013, 8.027, 4.257], [4.013, 0.0, 4.257], [8.027, 4.013, 4.257], [8.027, 8.027, 4.257], [8.027, 0.0, 4.257], [3.984, 6.008, 5.668], [3.967, 10.045, 5.698], [3.974, 2.008, 5.694], [8.052, 6.008, 5.668], [8.065, 10.045, 5.698], [8.057, 2.008, 5.694], [6.015, 10.088, 7.048], [6.014, 2.12, 7.06], [6.018, 5.885, 7.041], [2.004, 5.97, 7.13], [2.0, 1.956, 7.18], [2.002, 10.102, 7.209], [6.012, 7.89, 8.381], [1.999, 8.014, 8.499], [6.013, 0.247, 8.571], [2.005, 3.955, 8.59], [6.018, 3.988, 8.643], [1.998, 0.033, 8.755], [6.007, 10.061, 9.887], [0.018, 8.098, 9.996], [3.973, 8.102, 10.0], [0.027, 3.83, 10.122], [3.977, 3.83, 10.124], [7.997, 0.126, 10.263], [4.022, 0.126, 10.265], [6.011, 6.041, 10.818], [2.0, 6.077, 10.843], [8.007, 10.027, 11.473], [4.01, 10.032, 11.48], [8.016, 2.069, 11.702], [4.004, 2.069, 11.707], [1.996, -0.018, 12.138], [6.012, 0.152, 12.238], [1.998, 8.931, 12.22], [7.837, 7.396, 12.219], [4.185, 7.397, 12.22], [0.129, 4.825, 12.228], [3.862, 4.825, 12.229], [6.012, 3.287, 12.316], [1.996, 3.178, 12.412], [6.01, 9.134, 12.521], [6.01, 5.577, 13.257], [1.997, 6.739, 13.284], [1.998, 1.631, 14.36], [2.001, 10.851, 14.478], [6.012, 1.495, 14.442], [3.837, 9.101, 14.337], [0.162, 9.101, 14.336], [2.0, 4.588, 14.399], [4.148, 3.231, 14.367], [7.88, 3.23, 14.368], [6.011, 7.736, 14.445], [6.014, 10.675, 14.505], [4.004, 0.149, 14.451], [8.02, 0.149, 14.453], [8.007, 6.158, 14.436], [4.015, 6.161, 14.438], [8.02, 10.619, 16.518], [8.073, 4.611, 16.585], [4.003, 10.62, 16.519], [3.952, 4.613, 16.584], [6.014, 6.067, 16.456], [6.014, 0.146, 16.608], [2.0, 6.26, 16.417], [2.001, 0.172, 16.592], [4.057, 7.719, 16.578], [4.016, 1.724, 16.519], [7.971, 7.72, 16.578], [8.013, 1.723, 16.524], [1.999, 3.135, 16.49], [1.999, 9.219, 16.603], [6.014, 3.13, 16.621], [6.012, 9.183, 16.524], [6.012, 7.618, 18.616], [6.013, 1.585, 18.805], [1.999, 7.627, 18.593], [1.999, 1.59, 18.756], [4.002, 3.148, 18.694], [4.005, 9.189, 18.693], [8.028, 3.15, 18.697], [8.024, 9.188, 18.695], [2.002, 4.732, 18.576], [2.002, 10.764, 18.786], [6.014, 4.694, 18.676], [6.015, 10.747, 18.762], [8.02, 0.149, 18.733], [8.014, 6.169, 18.656], [4.008, 0.15, 18.733], [4.013, 6.169, 18.657], [4.004, 4.589, 20.843], [3.964, 10.646, 20.827], [8.026, 4.586, 20.851], [8.064, 10.648, 20.825], [2.004, 0.238, 20.971], [2.001, 6.198, 20.734], [6.015, 0.067, 20.98], [6.02, 6.156, 20.786], [7.976, 1.695, 20.827], [8.014, 7.766, 20.865], [4.056, 1.697, 20.827], [4.019, 7.762, 20.859], [6.015, 9.161, 20.788], [6.015, 3.159, 20.901], [2.002, 9.193, 20.874], [2.002, 3.178, 20.786]]}, "structure_relaxed_in_r2scan": {"lattice_angstrom": [[8.027, 0.0, 0.0], [0.0, 12.04, 0.0], [0.042, 0.18, 39.036]], "species": ["Ga", "Ga", "Ga", "Ga", "Ni", "Ni", "Ni", "Sc", "Sc", "Sc", "Sc", "Ni", "Ni", "Ni", "Ni", "Ni", "Ga", "Ga", "Ga", "Ga", "Sc", "Ni", "Ni", "Ni", "Ni", "Sc", "Ni", "Ni", "Ni", "Ni", "Sc", "Sc", "Ge", "Ge", "Ge", "Ge", "Ge", "Ge", "Sc", "Sc", "Ge", "Ge", "Ge", "Ge", "Ge", "Ge", "Ge", "Ge", "Ge", "Ge", "Ge", "Ge", "Ge", "Ge", "Ge", "Ge", "Ge", "Ge", "Ge", "Ge", "Ge", "Ge", "Ge", "Ge", "Ge", "Ge", "Ge", "Ge", "Ge", "Ge", "Ge", "Ge", "Ge", "Ge", "Ge", "Ge", "Ge", "Ge", "Ge", "Ge", "Ge", "Ge", "Ge", "Ge", "Ge", "Ge", "Ge", "Ge", "Ge", "Ge", "Ge", "Ge", "Ge", "Ge", "Ge", "Ge", "Ge", "Ge", "Ge", "Ge", "Ge", "Ge", "Ge", "Ge", "Ge", "Ge", "Ge", "Ge", "Ge", "Ge", "Ge", "Ge", "Ge", "Ge", "Ge", "Ge", "Ge", "Ge", "Ge", "Ge", "Ge", "Ge", "Ge", "Ge", "Sc", "Ge", "Ge", "Ge", "Ge", "Ge", "Ge", "Sc", "Sc", "Ni", "Ni", "Ni", "Ni", "Sc", "Sc", "Ga", "Ni", "Ni", "Ni", "Ni", "Ga", "Ga", "Ga", "Ni", "Ni", "Ni", "Ni", "Ni", "Sc", "Sc", "Ni", "Sc", "Sc", "Ni", "Ni", "Ga", "Ga", "Ga", "Ga", "Ni", "Ni", "Ni", "Ni", "Sc", "Sc", "Sc", "Sc", "Ni", "Ni", "Ni", "Ni", "Ga", "Ga", "Ga", "Ga", "Ni", "Ni", "Ni", "Ni", "Sc", "Sc", "Sc", "Sc", "Ni", "Ni", "Ni", "Ni", "Ga", "Ga", "Ga", "Ga", "Ni", "Ni", "Ni", "Ni", "Sc", "Sc", "Sc", "Sc", "Ni", "Ni", "Ni", "Ni", "Ga", "Ga", "Ga", "Ga"], "cartesian_positions_angstrom": [[7.983, 12.022, -16.01], [3.963, 12.02, -16.0], [3.957, 6.002, -16.238], [7.989, 6.002, -16.206], [1.956, 4.674, -16.278], [1.953, 7.501, -16.219], [1.961, 10.423, -15.971], [3.828, 2.956, -15.972], [0.09, 2.945, -15.974], [7.809, 9.06, -15.949], [4.128, 9.044, -15.952], [5.98, 4.521, -16.129], [5.97, 1.57, -15.967], [5.977, 7.294, -16.247], [5.974, 11.379, -14.902], [1.959, 0.616, -14.88], [1.964, 8.926, -14.095], [1.964, 2.876, -13.958], [5.954, 3.014, -14.018], [5.952, 9.205, -13.866], [2.019, 5.928, -13.986], [0.124, 10.719, -13.824], [3.802, 10.709, -13.813], [4.119, 1.316, -13.821], [7.817, 1.312, -13.838], [5.915, 6.115, -13.951], [7.937, 8.168, -13.088], [3.981, 8.133, -13.033], [7.964, 3.921, -13.155], [3.958, 3.947, -13.088], [5.977, 12.009, -12.467], [1.965, 0.08, -12.476], [7.966, 6.027, -12.073], [3.988, 6.023, -11.907], [7.993, 9.988, -11.581], [3.966, 9.98, -11.565], [7.909, 2.12, -11.626], [4.047, 2.12, -11.602], [1.924, 7.836, -11.384], [1.919, 4.212, -11.357], [6.038, 6.021, -10.376], [5.989, 10.075, -10.058], [5.991, 2.025, -10.023], [1.983, 1.877, -10.007], [1.98, 10.136, -9.945], [2.05, 6.021, -9.527], [6.03, 7.971, -8.747], [6.032, 4.102, -8.711], [6.007, 12.058, -8.591], [2.035, 8.125, -8.341], [2.035, 3.9, -8.359], [1.986, 12.047, -8.432], [4.137, 8.047, -7.116], [7.938, 8.037, -7.13], [4.126, 3.999, -7.11], [7.949, 4.008, -7.122], [4.054, 12.045, -7.094], [7.959, 12.045, -7.088], [4.037, 2.008, -5.675], [4.025, 6.024, -5.699], [4.037, 10.037, -5.677], [-0.021, 2.014, -5.679], [-0.01, 6.024, -5.699], [-0.022, 10.03, -5.683], [6.02, 10.033, -4.257], [6.02, 2.007, -4.257], [6.02, 6.02, -4.257], [2.007, 10.033, -4.257], [2.007, 2.007, -4.257], [2.007, 6.02, -4.257], [6.02, 12.04, -2.838], [6.02, 4.013, -2.838], [6.02, 8.027, -2.838], [2.007, 12.04, -2.838], [2.007, 4.013, -2.838], [2.007, 8.027, -2.838], [0.0, 8.027, -1.419], [0.0, 0.0, -1.419], [0.0, 4.013, -1.419], [4.013, 8.027, -1.419], [4.013, 0.0, -1.419], [4.013, 4.013, -1.419], [0.0, 10.033, 0.0], [0.0, 2.007, 0.0], [0.0, 6.02, 0.0], [4.013, 10.033, 0.0], [4.013, 2.007, 0.0], [4.013, 6.02, 0.0], [2.007, 6.02, 1.419], [2.007, 10.033, 1.419], [2.007, 2.007, 1.419], [6.02, 6.02, 1.419], [6.02, 10.033, 1.419], [6.02, 2.007, 1.419], [2.007, 8.027, 2.838], [2.007, 12.04, 2.838], [2.007, 4.013, 2.838], [6.02, 8.027, 2.838], [6.02, 12.04, 2.838], [6.02, 4.013, 2.838], [4.013, 4.013, 4.257], [4.013, 8.027, 4.257], [4.013, 0.0, 4.257], [8.027, 4.013, 4.257], [8.027, 8.027, 4.257], [8.027, 0.0, 4.257], [3.984, 6.008, 5.659], [3.969, 10.046, 5.696], [3.975, 2.006, 5.688], [8.052, 6.008, 5.659], [8.066, 10.046, 5.696], [8.06, 2.006, 5.688], [6.017, 10.097, 7.048], [6.017, 2.112, 7.061], [6.018, 5.892, 7.02], [2.004, 5.962, 7.112], [2.004, 1.947, 7.171], [2.003, 10.084, 7.209], [6.015, 7.898, 8.351], [2.002, 7.984, 8.495], [6.016, 0.225, 8.574], [2.003, 3.954, 8.566], [6.016, 4.003, 8.632], [2.002, 0.021, 8.743], [6.014, 10.01, 9.902], [0.026, 8.106, 9.993], [3.977, 8.106, 9.993], [0.04, 3.841, 10.116], [3.964, 3.841, 10.115], [8.009, 0.107, 10.242], [4.02, 0.107, 10.242], [6.013, 6.028, 10.866], [2.001, 6.087, 10.911], [8.027, 10.018, 11.439], [3.999, 10.018, 11.437], [8.005, 2.063, 11.646], [4.022, 2.062, 11.645], [2.0, -0.047, 12.218], [6.014, 0.152, 12.308], [2.0, 8.961, 12.236], [7.839, 7.433, 12.221], [4.187, 7.433, 12.222], [0.128, 4.785, 12.234], [3.872, 4.784, 12.233], [6.013, 3.252, 12.313], [2.001, 3.114, 12.397], [6.013, 9.217, 12.56], [6.013, 5.516, 13.278], [1.999, 6.825, 13.322], [1.999, 1.63, 14.399], [1.999, 10.897, 14.575], [6.012, 1.471, 14.51], [3.829, 9.123, 14.336], [0.17, 9.123, 14.335], [2.0, 4.576, 14.328], [4.156, 3.221, 14.365], [7.87, 3.22, 14.364], [6.012, 7.748, 14.414], [6.013, 10.701, 14.566], [4.008, 0.155, 14.507], [8.017, 0.155, 14.507], [8.009, 6.16, 14.408], [4.017, 6.16, 14.407], [8.031, 10.636, 16.554], [8.078, 4.609, 16.571], [3.994, 10.638, 16.554], [3.948, 4.609, 16.572], [6.013, 6.051, 16.432], [6.013, 0.136, 16.662], [2.0, 6.278, 16.38], [1.999, 0.208, 16.64], [4.062, 7.726, 16.564], [4.024, 1.73, 16.528], [7.962, 7.727, 16.564], [8.001, 1.732, 16.527], [2.0, 3.143, 16.487], [1.999, 9.234, 16.611], [6.013, 3.122, 16.635], [6.013, 9.19, 16.54], [6.013, 7.619, 18.62], [6.014, 1.579, 18.849], [2.001, 7.635, 18.562], [2.0, 1.595, 18.81], [3.996, 3.141, 18.696], [4.005, 9.198, 18.694], [8.031, 3.142, 18.696], [8.022, 9.196, 18.696], [2.001, 4.73, 18.565], [2.0, 10.781, 18.785], [6.013, 4.673, 18.658], [6.013, 10.759, 18.816], [8.02, 0.159, 18.771], [8.016, 6.17, 18.624], [4.007, 0.159, 18.772], [4.012, 6.17, 18.626], [3.994, 4.593, 20.812], [3.958, 10.646, 20.852], [8.037, 4.59, 20.814], [8.072, 10.649, 20.85], [2.003, 0.258, 21.018], [1.997, 6.218, 20.697], [6.013, 0.046, 21.033], [6.02, 6.136, 20.738], [7.966, 1.692, 20.852], [8.011, 7.772, 20.826], [4.064, 1.696, 20.857], [4.021, 7.767, 20.822], [6.014, 9.158, 20.789], [6.015, 3.162, 20.895], [2.001, 9.205, 20.868], [2.002, 3.186, 20.785]]}}, {"contact_face": "(110)", "contact_strains_percent": [0.5, -5.2], "area_angstrom2": 96.6, "formula": "Ga26Ge87Ni56Sc31", "electron_barrier_eV": 0.46, "hole_barrier_eV": 0.19, "interface_energy_J_per_m2": 0.43, "rough_electron_barriers_at_the_semiconductors_upper_and_lower_faces_from_the_field_in_its_middle_eV": [0.3, 0.62], "depth_of_the_deepest_atom_whose_bonding_differs_from_the_bulks_angstrom": 4.4, "k_mesh": [6, 2, 1], "largest_force_eV_per_angstrom": 0.087, "relaxation_settled": true, "thickest_mixed_layer_angstrom": 2.9, "contact_atoms": 113, "contact_atoms_over_3.6_angstrom_from_the_semiconductors": 70, "structure_from_the_learned_potential": {"lattice_angstrom": [[4.013, 4.013, 0.0], [-12.04, 12.04, 0.0], [-5.91, 2.044, 36.123]], "species": ["Ga", "Sc", "Ni", "Sc", "Ga", "Sc", "Ga", "Ni", "Ni", "Ni", "Sc", "Ga", "Ni", "Ni", "Ni", "Ni", "Ge", "Ga", "Ga", "Ni", "Ni", "Ni", "Ga", "Ni", "Sc", "Sc", "Ni", "Ni", "Ni", "Sc", "Sc", "Ni", "Ge", "Ge", "Ge", "Ge", "Ge", "Ge", "Ge", "Sc", "Ge", "Sc", "Ge", "Ge", "Ge", "Ge", "Ge", "Ge", "Ge", "Ge", "Ge", "Ge", "Ge", "Ge", "Ge", "Ge", "Ge", "Ge", "Ge", "Ge", "Ge", "Ge", "Ge", "Ge", "Ge", "Ge", "Ge", "Ge", "Ge", "Ge", "Ge", "Ge", "Ge", "Ge", "Ge", "Ge", "Ge", "Ge", "Ge", "Ge", "Ge", "Ge", "Ge", "Ge", "Ge", "Ge", "Ge", "Ge", "Ge", "Ge", "Ge", "Ge", "Ge", "Ge", "Ge", "Ge", "Ge", "Ge", "Ge", "Ge", "Ge", "Ge", "Ge", "Ge", "Ge", "Ge", "Ge", "Ge", "Ge", "Ge", "Ge", "Ge", "Ge", "Ge", "Sc", "Ge", "Ge", "Sc", "Ge", "Ge", "Ge", "Ni", "Ni", "Sc", "Sc", "Ni", "Sc", "Ni", "Ni", "Ga", "Ni", "Ge", "Ga", "Ni", "Ni", "Ga", "Ni", "Ni", "Ni", "Sc", "Ni", "Ni", "Sc", "Ni", "Sc", "Ni", "Ga", "Ni", "Ga", "Sc", "Ga", "Ga", "Ga", "Ga", "Ga", "Ga", "Ni", "Ni", "Ni", "Ni", "Sc", "Sc", "Sc", "Sc", "Ni", "Ni", "Ni", "Ni", "Ga", "Ga", "Ga", "Ga", "Ni", "Ni", "Ni", "Ni", "Sc", "Sc", "Sc", "Sc", "Ni", "Ni", "Ni", "Ni", "Ga", "Ga", "Ga", "Ga", "Ni", "Ni", "Ni", "Ni", "Sc", "Sc", "Sc", "Sc", "Ni", "Ni", "Ni", "Ni"], "cartesian_positions_angstrom": [[-0.639, 7.955, -13.787], [-8.91, 12.245, -13.492], [-6.327, 11.65, -13.511], [0.455, 2.823, -13.603], [-3.684, 11.175, -13.446], [-5.582, 9.154, -13.409], [-6.706, 14.044, -13.385], [-8.274, 9.628, -13.444], [-0.163, 5.405, -13.676], [-2.135, 3.444, -13.681], [-2.706, 6.048, -13.293], [2.242, 5.038, -13.565], [-5.312, 6.585, -13.534], [0.601, 0.31, -12.897], [2.992, 2.753, -12.792], [-2.886, 8.672, -12.928], [-7.398, 10.671, -11.5], [-1.038, 4.314, -11.65], [1.679, 1.586, -11.253], [-6.68, 8.241, -11.311], [-4.88, 5.111, -11.688], [-7.842, 13.098, -11.207], [-4.408, 7.485, -11.382], [-9.742, 11.055, -11.236], [0.514, 6.807, -11.471], [-5.215, 12.386, -11.212], [1.275, 4.044, -11.374], [-2.067, 7.402, -10.623], [-0.814, 1.887, -11.426], [3.768, 3.549, -10.196], [-3.189, 9.926, -10.58], [-5.731, 9.896, -10.023], [-3.032, 5.344, -10.36], [-6.523, 13.857, -9.29], [-9.401, 12.505, -9.201], [1.788, 5.287, -9.471], [-2.031, 8.457, -8.55], [-2.381, 3.633, -8.61], [-6.057, 7.931, -8.718], [0.245, 2.6, -9.014], [-5.788, 11.622, -8.469], [-0.816, 5.866, -8.603], [-8.596, 16.073, -7.257], [-4.055, 8.068, -7.216], [-4.129, 4.114, -6.98], [-7.912, 12.02, -7.189], [-7.89, 8.003, -7.042], [0.894, 4.137, -6.928], [-8.043, 10.041, -5.69], [-8.021, 14.088, -5.755], [-4.007, 6.153, -5.659], [-4.008, 10.004, -5.673], [0.012, 2.029, -5.753], [-0.005, 6.038, -5.636], [-2.007, 10.033, -4.257], [-6.02, 10.033, -4.257], [2.007, 6.02, -4.257], [-2.007, 6.02, -4.257], [-6.02, 14.047, -4.257], [2.007, 2.007, -4.257], [-6.02, 8.027, -2.838], [-6.02, 12.04, -2.838], [-2.007, 4.013, -2.838], [-2.007, 8.027, -2.838], [-10.033, 12.04, -2.838], [2.007, 4.013, -2.838], [0.0, 8.027, -1.419], [-4.013, 8.027, -1.419], [4.013, 4.013, -1.419], [0.0, 4.013, -1.419], [-4.013, 12.04, -1.419], [-8.027, 12.04, -1.419], [-4.013, 6.02, 0.0], [-4.013, 10.033, 0.0], [0.0, 2.007, 0.0], [0.0, 6.02, 0.0], [-8.027, 10.033, 0.0], [-8.027, 14.047, 0.0], [2.007, 6.02, 1.419], [-2.007, 6.02, 1.419], [-6.02, 14.047, 1.419], [2.007, 2.007, 1.419], [-2.007, 10.033, 1.419], [-6.02, 10.033, 1.419], [-2.007, 4.013, 2.838], [-2.007, 8.027, 2.838], [-10.033, 12.04, 2.838], [2.007, 4.013, 2.838], [-6.02, 8.027, 2.838], [-6.02, 12.04, 2.838], [4.013, 4.013, 4.257], [0.0, 4.013, 4.257], [-4.013, 12.04, 4.257], [-8.027, 12.04, 4.257], [0.0, 8.027, 4.257], [-4.013, 8.027, 4.257], [-0.024, 1.991, 5.689], [-0.01, 6.004, 5.63], [-8.066, 10.034, 5.735], [-8.004, 14.036, 5.755], [-3.963, 6.06, 5.646], [-3.968, 10.03, 5.688], [-1.97, 6.183, 7.067], [-2.066, 2.044, 7.07], [-10.077, 13.881, 7.136], [-5.914, 5.966, 7.11], [-5.999, 10.066, 7.107], [-10.023, 10.047, 7.288], [-2.509, 4.248, 8.409], [1.788, 3.868, 8.435], [-5.92, 8.056, 8.587], [-5.986, 12.012, 8.69], [-1.299, 8.005, 8.689], [-10.039, 12.021, 8.843], [-3.777, 9.926, 9.136], [-0.389, 4.042, 9.922], [-3.882, 7.155, 9.826], [1.64, 6.065, 9.952], [-8.234, 15.859, 10.045], [-7.898, 12.103, 10.387], [-7.836, 8.484, 10.289], [-2.176, 8.458, 10.794], [-5.636, 11.246, 11.018], [-2.151, 5.736, 11.414], [0.975, 2.339, 11.633], [-8.455, 14.123, 11.596], [-5.351, 8.655, 11.729], [-4.682, 6.09, 11.784], [-7.784, 10.169, 11.76], [-6.071, 13.652, 11.79], [-9.846, 11.961, 11.683], [-0.065, 7.575, 11.914], [-3.191, 10.391, 11.912], [0.306, 5.046, 12.027], [-1.567, 3.195, 12.07], [2.759, 4.643, 12.15], [-7.471, 12.199, 12.976], [-3.018, 4.684, 13.752], [-1.174, 6.43, 13.84], [-4.77, 12.049, 13.728], [1.872, 3.489, 14.005], [-0.08, 1.59, 14.026], [-1.649, 8.942, 13.829], [-6.174, 7.466, 13.924], [-7.575, 15.031, 13.878], [-9.104, 10.604, 13.88], [-3.712, 7.042, 13.896], [-4.191, 9.521, 14.023], [-9.639, 13.113, 13.922], [1.377, 6.113, 14.12], [-6.648, 9.978, 13.978], [-0.555, 4.026, 14.148], [2.928, 4.545, 16.154], [-0.124, 7.539, 16.145], [-3.132, 10.536, 16.059], [-6.074, 13.614, 16.084], [-1.586, 3.022, 16.27], [-4.683, 5.987, 16.002], [-7.702, 9.006, 15.988], [-10.609, 12.038, 16.045], [-2.144, 5.535, 16.105], [-5.162, 8.523, 16.105], [-8.053, 11.623, 15.945], [0.94, 2.517, 16.212], [-8.593, 14.134, 16.139], [0.39, 5.05, 16.247], [-2.632, 8.039, 16.007], [-5.563, 11.056, 16.066], [-0.587, 4.033, 18.378], [-3.635, 7.039, 18.199], [-6.624, 10.058, 18.233], [-9.601, 13.084, 18.299], [-1.185, 6.469, 18.355], [-4.12, 9.568, 18.205], [-7.15, 12.529, 18.2], [1.942, 3.546, 18.335], [-1.601, 9.018, 18.188], [-4.636, 12.091, 18.229], [-7.582, 15.077, 18.295], [1.4, 6.052, 18.343], [-0.088, 1.538, 18.359], [-3.05, 4.594, 18.361], [-6.155, 7.524, 18.232], [-9.063, 10.626, 18.223], [-0.108, 7.532, 20.322], [-3.092, 10.527, 20.369], [-6.111, 13.564, 20.467], [2.919, 4.547, 20.518], [-4.617, 6.022, 20.332], [-7.668, 8.982, 20.427], [-10.648, 12.076, 20.424], [-1.581, 3.012, 20.481], [-5.117, 8.547, 20.317], [-8.143, 11.552, 20.481], [0.943, 2.535, 20.488], [-2.108, 5.522, 20.69], [0.428, 5.044, 20.488], [-2.607, 8.04, 20.319], [-5.532, 11.135, 20.463], [-8.537, 14.11, 20.574]]}, "structure_relaxed_in_r2scan": {"lattice_angstrom": [[4.013, 4.013, 0.0], [-12.04, 12.04, 0.0], [-5.922, 2.042, 36.197]], "species": ["Ga", "Sc", "Ni", "Sc", "Ga", "Sc", "Ga", "Ni", "Ni", "Ni", "Sc", "Ga", "Ni", "Ni", "Ni", "Ni", "Ge", "Ga", "Ga", "Ni", "Ni", "Ni", "Ga", "Ni", "Sc", "Sc", "Ni", "Ni", "Ni", "Sc", "Sc", "Ni", "Ge", "Ge", "Ge", "Ge", "Ge", "Ge", "Ge", "Sc", "Ge", "Sc", "Ge", "Ge", "Ge", "Ge", "Ge", "Ge", "Ge", "Ge", "Ge", "Ge", "Ge", "Ge", "Ge", "Ge", "Ge", "Ge", "Ge", "Ge", "Ge", "Ge", "Ge", "Ge", "Ge", "Ge", "Ge", "Ge", "Ge", "Ge", "Ge", "Ge", "Ge", "Ge", "Ge", "Ge", "Ge", "Ge", "Ge", "Ge", "Ge", "Ge", "Ge", "Ge", "Ge", "Ge", "Ge", "Ge", "Ge", "Ge", "Ge", "Ge", "Ge", "Ge", "Ge", "Ge", "Ge", "Ge", "Ge", "Ge", "Ge", "Ge", "Ge", "Ge", "Ge", "Ge", "Ge", "Ge", "Ge", "Ge", "Ge", "Ge", "Ge", "Ge", "Sc", "Ge", "Ge", "Sc", "Ge", "Ge", "Ge", "Ni", "Ni", "Sc", "Sc", "Ni", "Sc", "Ni", "Ni", "Ga", "Ni", "Ge", "Ga", "Ni", "Ni", "Ga", "Ni", "Ni", "Ni", "Sc", "Ni", "Ni", "Sc", "Ni", "Sc", "Ni", "Ga", "Ni", "Ga", "Sc", "Ga", "Ga", "Ga", "Ga", "Ga", "Ga", "Ni", "Ni", "Ni", "Ni", "Sc", "Sc", "Sc", "Sc", "Ni", "Ni", "Ni", "Ni", "Ga", "Ga", "Ga", "Ga", "Ni", "Ni", "Ni", "Ni", "Sc", "Sc", "Sc", "Sc", "Ni", "Ni", "Ni", "Ni", "Ga", "Ga", "Ga", "Ga", "Ni", "Ni", "Ni", "Ni", "Sc", "Sc", "Sc", "Sc", "Ni", "Ni", "Ni", "Ni"], "cartesian_positions_angstrom": [[-0.634, 7.958, -13.791], [-8.932, 12.264, -13.451], [-6.319, 11.694, -13.521], [0.483, 2.774, -13.583], [-3.677, 11.185, -13.451], [-5.608, 9.192, -13.336], [-6.727, 14.066, -13.343], [-8.309, 9.654, -13.489], [-0.133, 5.37, -13.696], [-2.114, 3.416, -13.713], [-2.663, 6.029, -13.224], [2.266, 5.009, -13.538], [-5.34, 6.563, -13.521], [0.585, 0.288, -12.783], [2.98, 2.737, -12.741], [-2.949, 8.657, -13.18], [-7.374, 10.639, -11.474], [-1.045, 4.288, -11.614], [1.663, 1.605, -11.17], [-6.622, 8.229, -11.225], [-4.862, 5.06, -11.725], [-7.833, 13.091, -11.195], [-4.382, 7.466, -11.414], [-9.709, 11.056, -11.207], [0.501, 6.786, -11.486], [-5.189, 12.366, -11.182], [1.27, 4.042, -11.334], [-2.061, 7.377, -10.601], [-0.807, 1.87, -11.372], [3.779, 3.509, -10.125], [-3.112, 9.883, -10.755], [-5.688, 9.896, -9.986], [-3.053, 5.339, -10.331], [-6.493, 13.868, -9.221], [-9.302, 12.469, -9.236], [1.742, 5.296, -9.442], [-2.069, 8.57, -8.571], [-2.357, 3.63, -8.61], [-6.103, 7.811, -8.717], [0.214, 2.515, -8.921], [-5.775, 11.611, -8.439], [-0.844, 5.913, -8.589], [-8.524, 16.055, -7.196], [-4.083, 8.067, -7.231], [-4.151, 4.132, -7.017], [-7.905, 12.004, -7.184], [-7.89, 7.985, -7.008], [0.93, 4.161, -6.922], [-8.038, 10.029, -5.686], [-8.028, 14.06, -5.731], [-4.002, 6.15, -5.661], [-4.018, 9.988, -5.655], [0.008, 2.029, -5.744], [-0.01, 6.065, -5.634], [-2.007, 10.033, -4.257], [-6.02, 10.033, -4.257], [2.007, 6.02, -4.257], [-2.007, 6.02, -4.257], [-6.02, 14.047, -4.257], [2.007, 2.007, -4.257], [-6.02, 8.027, -2.838], [-6.02, 12.04, -2.838], [-2.007, 4.013, -2.838], [-2.007, 8.027, -2.838], [-10.033, 12.04, -2.838], [2.007, 4.013, -2.838], [0.0, 8.027, -1.419], [-4.013, 8.027, -1.419], [4.013, 4.013, -1.419], [0.0, 4.013, -1.419], [-4.013, 12.04, -1.419], [-8.027, 12.04, -1.419], [-4.013, 6.02, 0.0], [-4.013, 10.033, 0.0], [0.0, 2.007, 0.0], [0.0, 6.02, 0.0], [-8.027, 10.033, 0.0], [-8.027, 14.047, 0.0], [2.007, 6.02, 1.419], [-2.007, 6.02, 1.419], [-6.02, 14.047, 1.419], [2.007, 2.007, 1.419], [-2.007, 10.033, 1.419], [-6.02, 10.033, 1.419], [-2.007, 4.013, 2.838], [-2.007, 8.027, 2.838], [-10.033, 12.04, 2.838], [2.007, 4.013, 2.838], [-6.02, 8.027, 2.838], [-6.02, 12.04, 2.838], [4.013, 4.013, 4.257], [0.0, 4.013, 4.257], [-4.013, 12.04, 4.257], [-8.027, 12.04, 4.257], [0.0, 8.027, 4.257], [-4.013, 8.027, 4.257], [-0.019, 2.001, 5.692], [-0.012, 6.004, 5.645], [-8.072, 10.033, 5.712], [-7.997, 14.038, 5.73], [-3.953, 6.058, 5.64], [-3.98, 10.033, 5.661], [-1.982, 6.185, 7.076], [-2.054, 2.109, 7.084], [-10.049, 13.921, 7.123], [-5.93, 5.977, 7.071], [-6.001, 10.062, 7.074], [-10.022, 10.044, 7.255], [-2.587, 4.296, 8.462], [1.864, 3.916, 8.418], [-5.926, 8.041, 8.554], [-6.018, 12.008, 8.655], [-1.306, 8.038, 8.65], [-10.044, 12.034, 8.792], [-3.81, 9.91, 9.081], [-0.302, 4.069, 9.857], [-3.913, 7.113, 9.718], [1.757, 6.087, 9.973], [-8.201, 15.871, 10.066], [-7.914, 12.06, 10.347], [-7.893, 8.469, 10.165], [-2.23, 8.392, 10.747], [-5.656, 11.209, 10.998], [-2.201, 5.671, 11.304], [0.926, 2.38, 11.624], [-8.49, 14.082, 11.534], [-5.401, 8.595, 11.659], [-4.729, 6.044, 11.704], [-7.796, 10.115, 11.685], [-6.092, 13.628, 11.667], [-10.016, 11.952, 11.452], [-0.105, 7.549, 11.839], [-3.241, 10.335, 11.844], [0.261, 5.028, 12.001], [-1.622, 3.229, 12.117], [2.752, 4.638, 12.159], [-7.494, 12.17, 12.898], [-3.066, 4.67, 13.741], [-1.244, 6.364, 13.746], [-4.837, 12.034, 13.634], [1.895, 3.449, 14.028], [-0.089, 1.537, 14.082], [-1.679, 8.905, 13.736], [-6.208, 7.434, 13.918], [-7.575, 14.94, 13.828], [-9.128, 10.59, 13.719], [-3.743, 7.012, 13.82], [-4.22, 9.491, 14.012], [-9.679, 13.061, 13.763], [1.347, 6.106, 14.124], [-6.67, 9.917, 13.885], [-0.551, 3.999, 14.164], [2.962, 4.508, 16.187], [-0.128, 7.508, 16.144], [-3.141, 10.503, 16.066], [-6.031, 13.603, 15.964], [-1.56, 2.953, 16.271], [-4.712, 5.907, 15.891], [-7.681, 8.955, 15.982], [-10.593, 12.009, 16.04], [-2.144, 5.491, 16.127], [-5.162, 8.472, 16.102], [-8.02, 11.639, 15.678], [0.968, 2.485, 16.235], [-8.545, 14.127, 16.183], [0.416, 5.027, 16.27], [-2.618, 8.007, 15.929], [-5.551, 11.034, 16.047], [-0.576, 4.017, 18.417], [-3.66, 7.039, 18.212], [-6.627, 10.047, 18.214], [-9.597, 13.101, 18.335], [-1.226, 6.441, 18.474], [-4.15, 9.582, 18.218], [-7.213, 12.477, 17.888], [1.984, 3.542, 18.362], [-1.6, 9.004, 18.171], [-4.716, 12.152, 18.287], [-7.495, 15.02, 18.363], [1.386, 6.071, 18.396], [-0.082, 1.523, 18.401], [-3.019, 4.648, 18.52], [-6.192, 7.538, 18.271], [-8.967, 10.729, 17.918], [-0.106, 7.533, 20.402], [-3.082, 10.529, 20.396], [-6.04, 13.64, 20.755], [2.948, 4.547, 20.571], [-4.64, 6.027, 20.377], [-7.683, 8.985, 20.52], [-10.619, 12.046, 20.532], [-1.571, 3.001, 20.543], [-5.128, 8.565, 20.356], [-8.055, 11.603, 20.377], [0.97, 2.527, 20.532], [-2.097, 5.519, 20.841], [0.454, 5.042, 20.542], [-2.604, 8.055, 20.352], [-5.462, 11.186, 20.607], [-8.485, 14.154, 20.694]]}}], "notes_on_the_results": {"notes": ["at electron barriers under 0.28 eV the Fermi level is inside r²SCAN's own conduction band, whose electrons may hold the barrier up", "in 2 of its 3 cells the two crystals have mixed, so the interface isn't abrupt: the barrier there is that of the mixed layer found, and not of the contact's own crystal and face, and the interface energy includes the heat of that reaction, as far as this thin cell and short search let it go", "the search could add or remove atoms at the chemical potentials given, as if from a reservoir, and the interface energy includes what that gained; had the two crystals been their only source, with pure elements left over, the same cells would give 0.82 J/m², or less if those elements reacted in turn"]}, "run_times": ["structure search with the learned potential PET-MAD, 5 runs (141 to 211 atoms): 685 to 1,020 s each on 16 vCPUs (AMD EPYC).", "r²SCAN relaxation in our DFT code (141 atoms): 363 s on 16 vCPUs (AMD EPYC).", "r²SCAN single point in our DFT code (141 atoms): 1,284 s on 16 vCPUs (AMD EPYC).", "r²SCAN relaxation in our DFT code, 2 runs (200 to 211 atoms): 394 to 663 s each on 60 vCPUs (AMD EPYC).", "r²SCAN single point in our DFT code, 2 runs (200 to 211 atoms): 169 to 231 s each on 60 vCPUs (AMD EPYC)."]}